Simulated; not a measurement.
{"formula": "CaMgIn5", "space_group": "P4/mmm", "property": "optical response and colour of a metal", "method": {"name": "r²SCAN", "program": "dft", "known_error": "In our tests on 21 metals, its reflectance near 633 nm missed the measured one by 4 percentage points in the median, but by 19 to 28 in copper, TiN and AuAl₂, and in an earlier test by 38 in VN."}, "notes": ["The spectrum is that of independent particles, without local fields or spin–orbit coupling. The free electrons' damping isn't calculated, but taken as 0.1 eV. The transitions between bands are smeared by 0.1 eV, and their lifetimes, which would smooth peaks and dips, are left out.", "A reflectance is a flat surface's at normal incidence, and the colour is that of its mirror reflection in daylight. They and ε are means over polarisations. The film is free-standing and has that mean ε, and the sunlight is AM1.5G. The sphere is far smaller than the wavelength, and a value for a range is a mean over photon energy.", "The lowest plasmon is taken as the first energy at which ε₁ rises through zero with an ε₂ under 2, or under 5 if that zero is sharp. The strongest peak of energy loss can lie far higher. Over 8 eV ε₁ often grazes zero, so the plasmon can be many eV wide, and another zero could have counted. Its energy hasn't been tested against measurement."], "structure": {"cell": {"a": 4.934, "c": 7.544}, "sites": [["Ca", "1a", 0, 0, 0], ["Mg", "1b", 0, 0, 0.5], ["In", "1c", 0.5, 0.5, 0], ["In", "4i", 0, 0.5, 0.2857]], "relaxed_in": "r²SCAN", "starting_structure": "a calculated one from the Alexandria database"}, "values": {"unscreened_plasma_energy_of_free_electrons_eV": 6.16, "least_unscreened_plasma_energy_over_polarisations_eV": 5.91, "polarisation_of_plasmon_and_onset": "none, as they are those of the mean ε", "lowest_plasmon_eV": 11.24, "interband_onset_eV": null, "reflectance_percent": {"450 nm": 75, "550 nm": 77, "633 nm": 80, "650 nm": 81}, "permittivity_at_633_nm": {"ε1": -21, "ε2": 15}, "interband_ε2": {"0.5 eV": 162, "0.75 eV": 86, "1 eV": 52, "1.25 eV": 31, "1.5 eV": 23, "2 eV": 14, "3 eV": 7.6, "5 eV": 3.3}, "plasmonic_quality_−ε1/ε2_at_633_nm": 1.5, "colour_CIELAB": {"L*": 91, "a*": 1, "b*": 3, "C*": 3}, "sunlight_absorbed_by_an_opaque_piece_percent": 19, "daylight_through_a_10_nm_film_percent": 24, "width_of_hyperbolic_range_eV": 0.0, "absorption_of_a_small_sphere_in_water_um2_per_um3": {"400 to 700 nm": 13, "700 to 1350 nm": 2.0}, "mean_interband_ε2_from_800_to_2500_nm": 63}, "ground_state": {"method": "r²SCAN", "program": "dft", "energy_above_hull_meV_per_atom": 51, "magnetic_order": "none"}, "notes_on_the_results": {"notes": ["The free electrons' plasma energy is 6.16 eV (6.3 across c and 5.9 along c). With the transitions between bands, the lowest plasmon lies at 11.24 eV, where the mean ε₁ rises through zero and ε₂, with the free electrons' part, is 0.17.", "The mean ε₂ of the transitions between bands is already over 1 at 0.3 eV, the lowest energy that is looked at, so no onset is given. A clear window, in which it stays under 1 just above the plasmon, is looked for only where the plasmon lies under 5 eV.", "The absorption of a small sphere of it in water has no strong, clear peak between 0.5 and 5 eV, but rises to 132 μm² per μm³ by 5 eV. The sphere's plasmon needs ε₁ near −3.5 and a small ε₂."]}, "run_times": {"this_property": ["r²SCAN single point with independent-particle optics (7 atoms, 384 k-points, 192-point k-mesh for the optics, 100 bands, k·p interpolation between the k-points): 87 s on 4 vCPUs (Intel Xeon)."]}}